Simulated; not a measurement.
{"series": "Binding of H₂PO₄⁻, to give M(II) with 1 × phosphate, at a net charge of +1", "what_changes": "the element M", "about": "These values are gathered from the members' own records, and the series may have further members that aren't given here. A pair of members is compared in the methods that have both. The methods disagree on it if two put it in opposite orders, each by more than any stated margin, and it's otherwise too close to tell if one is within that margin. Signs are counted likewise. A percentage is null where the mean size is within the margin. Agreement between methods doesn't show that they're right.", "quantities": [{"quantity": "log₁₀ K of binding, with 12 outer waters", "methods_and_checks": ["Single points in def2-TZVPD and SMD water, with any CCSD(T) in a local approximation (DLPNO) and near its basis limit, on B3LYP-D4's structures and vibrations of the lowest forms that a learned potential proposed, at 25 °C. Any CCSD(T) has ωB97M-V's outer waters. All methods share their arrangements, which scatter by about 6 kJ/mol a solute, so small differences between members may be chance. Against 553 binding constants that were measured, or follow from measured constants, ωB97M-V's values with 12 outer waters were 2.5 powers of ten off on average (50% of their mean size), with a mean error of +1.8. The other methods' average misses were: PBE0-D3(BJ) 3.3, r²SCAN-D4 2.9, CCSD(T) 2.5 (on 131). Between like-charged cases that differ only in the ion or the ligand, the 2741 changes were off by 67% of their measured mean size, and 92% of the 1754 of a power of ten or more had the right sign. Within one oxidation state, the 2708 changes were off by 67% of their measured mean size, and 92% of the 1736 of a power of ten or more had the right sign. The check of ωB97M-V, whose marks were 2 powers of ten, 50% and 85%, was missed."]}, {"quantity": "log₁₀ K of binding, with no outer waters", "methods_and_checks": ["Single points in def2-TZVPD and SMD water, with any CCSD(T) in a local approximation (DLPNO) and near its basis limit, on B3LYP-D4's structures and vibrations of the lowest forms that a learned potential proposed, at 25 °C. Each species' form was chosen by ωB97M-V, allowing for outer waters, and so needn't be its lowest without them, or in another method. Against 553 binding constants that were measured, or follow from measured constants, ωB97M-V's values with no outer waters were 9.3 powers of ten off on average (185% of their mean size), with a mean error of +9.3. The other methods' average misses were: PBE0-D3(BJ) 10.0, r²SCAN-D4 10.1, LC-ωPBE-D3(BJ) 10.4, CCSD(T) 9.1 (on 188). Between like-charged cases that differ only in the ion or the ligand, the 2741 changes were off by 121% of their measured mean size, and 93% of the 1754 of a power of ten or more had the right sign. Within one oxidation state, the 2708 changes were off by 120% of their measured mean size, and 93% of the 1736 of a power of ten or more had the right sign. The check of ωB97M-V, whose marks were 2 powers of ten, 50% and 85%, was missed."]}, {"quantity": "the product's shortest bond from the centre to that ligand, in Å", "methods_and_checks": ["B3LYP-D4 in C-PCM water, with no outer waters. Each species' form was chosen by ωB97M-V, allowing for outer waters, and so needn't be its lowest without them, or in another method."], "members": [{"member": "Mg", "note": "In [Mg(H₂PO₄)(H₂O)₅]⁺.", "B3LYP-D4": 2.032}, {"member": "Ca", "note": "In [Ca(H₂PO₄)(H₂O)₇]⁺.", "B3LYP-D4": 2.464}, {"member": "Mn", "note": "In [Mn(H₂PO₄)(H₂O)₅]⁺.", "B3LYP-D4": 2.13}, {"member": "Co", "note": "In [Co(H₂PO₄)(H₂O)₅]⁺.", "B3LYP-D4": 2.074}, {"member": "Ni", "note": "In [Ni(H₂PO₄)(H₂O)₅]⁺.", "B3LYP-D4": 2.052}, {"member": "Cu", "note": "In [Cu(H₂PO₄)(H₂O)₅]⁺.", "B3LYP-D4": 1.967}, {"member": "Zn", "note": "In [Zn(H₂PO₄)(H₂O)₅]⁺.", "B3LYP-D4": 2.057}, {"member": "Ge", "note": "In [Ge(H₂PO₄)(H₂O)₃]⁺.", "B3LYP-D4": 1.91}, {"member": "Sr", "note": "In [Sr(H₂PO₄)(H₂O)₇]⁺.", "B3LYP-D4": 2.537}, {"member": "Cd", "note": "In [Cd(H₂PO₄)(H₂O)₅]⁺.", "B3LYP-D4": 2.276}, {"member": "Sn", "note": "In [Sn(H₂PO₄)(H₂O)₄]⁺.", "B3LYP-D4": 2.188}, {"member": "Ba", "note": "In [Ba(H₂PO₄)(H₂O)₈]⁺.", "B3LYP-D4": 2.745}, {"member": "Pb", "note": "In [Pb(H₂PO₄)(H₂O)₄]⁺.", "B3LYP-D4": 2.394}]}]}